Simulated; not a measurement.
{"formula": "CsTmZnTe3", "space_group": "Cmcm", "property": "the band gap in the modified Becke–Johnson potential, a semilocal stand-in for a hybrid", "method": {"name": "the mBJ potential, starting from the crystal as relaxed in r²SCAN+rVV10", "program": "VASP 6.6.1", "run_in": "mBJ", "in_general": "Tran and Blaha's potential (2009) is made for gaps. It is self-consistent on the ground state's structure and magnetic order, without spin–orbit coupling. In our tests against measured gaps, it erred by 0.2 eV without bias for 29 common s–p semiconductors, where r²SCAN was 0.55 too low. mBJ averaged 0.7 too low for wide-gap insulators, 0.4 for empty d shells and 1.3 for copper(I). Open d shells can be far off. VASP gives the potential and its levels, and our own scripts find the band edges.", "caveats": ["The authors of mBJ fitted its two parameters to the measured band gaps of 23 solids, and this crystal may have been among them.", "Our PAW files hold the 4f electrons of Tm in the core, as those of a trivalent ion, so its 4f moments and levels are left out unless a method treats that shell by name."]}, "structure": {"cell": {"a": 4.346, "b": 16.742, "c": 11.509}, "sites": [["Cs", "4c", 0, 0.2549, 0.25], ["Tm", "4a", 0, 0, 0], ["Zn", "4c", 0, 0.5401, 0.25], ["Te", "4c", 0, 0.9419, 0.25], ["Te", "8f", 0, 0.3784, 0.5547]], "relaxed_in": "r²SCAN+rVV10", "starting_structure": "a measured one from the Crystallography Open Database"}, "values": {"band_gap_in_mBJ_in_eV": 2.11, "excess_of_the_least_direct_gap_over_the_band_gap_in_mBJ_in_eV": 0.02}, "notes_on_the_results": {"notes": ["Band gap in mBJ, by VASP, on the structure that r²SCAN+rVV10 gave: 2.11 eV, indirect, from Γ to the zone-boundary point k = (0, 1, 0). The least direct gap is 2.13 eV, at Γ. Here k is in the reciprocal axes of the conventional cell.", "The potential's strength c, which follows from the cell's mean of |∇ρ|/ρ, is 1.23. Becke and Johnson's own potential has c = 1.", "Band gap in r²SCAN+rVV10 itself, by our DFT code in the ground state: 1.72 eV, direct, at Γ."]}, "run_times": {"this_calculation": ["VASP, mBJ ground state and band-edge search (12 atoms, 24 k-points): 2.8 min on 16 vCPUs (AMD EPYC)."]}}